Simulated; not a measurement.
{"formula": "Cu5Zn4", "space_group": "I4/mmm", "property": "optical response and colour of a metal", "method": {"name": "r²SCAN", "program": "dft", "known_error": "In our tests on 21 metals, its reflectance near 633 nm missed the measured one by 4 percentage points in the median, but by 19 to 28 in copper, TiN and AuAl₂, and in an earlier test by 38 in VN."}, "notes": ["The spectrum is that of independent particles, without local fields or spin–orbit coupling. The free electrons' damping isn't calculated, but taken as 0.1 eV. The transitions between bands are smeared by 0.1 eV, and their lifetimes, which would smooth peaks and dips, are left out.", "A reflectance is a flat surface's at normal incidence, and the colour is that of its mirror reflection in daylight. They and ε are means over polarisations. The film is free-standing and has that mean ε, and the sunlight is AM1.5G. The sphere is far smaller than the wavelength, and a value for a range is a mean over photon energy. The dip is the lowest clear local minimum from 390 to 750 nm, and its place is only rough.", "r²SCAN puts the filled d bands of Cu too high, so any transitions from them begin too low, in a true metal by some tenths of an eV.", "The lowest plasmon is taken as the first energy at which ε₁ rises through zero with an ε₂ under 2, or under 5 if that zero is sharp. The strongest peak of energy loss can lie far higher. Over 8 eV ε₁ often grazes zero, so the plasmon can be many eV wide, and another zero could have counted. Its energy hasn't been tested against measurement."], "values": {"unscreened_plasma_energy_of_free_electrons_eV": 9.44, "polarisation_of_plasmon_and_onset": "none, as they are those of the mean ε", "lowest_plasmon_eV": 11.8, "interband_onset_eV": null, "reflectance_percent": {"450 nm": 55, "550 nm": 57, "633 nm": 89, "650 nm": 91}, "permittivity_at_633_nm": {"ε1": -13, "ε2": 3.1}, "dip_in_reflectance": {"wavelength_nm": 470, "reflectance_percent": 55}, "interband_ε2": {"0.5 eV": 28, "0.75 eV": 8.2, "1 eV": 4.4, "1.25 eV": 1.9, "1.5 eV": 1.1, "2 eV": 2.3, "3 eV": 11, "5 eV": 5.3}, "plasmonic_quality_−ε1/ε2_at_633_nm": 4.2, "colour_CIELAB": {"L*": 83, "a*": 14, "b*": 7, "C*": 16}, "sunlight_absorbed_by_an_opaque_piece_percent": 17, "daylight_through_a_10_nm_film_percent": 43, "width_of_hyperbolic_range_eV": 0.0, "absorption_of_a_small_sphere_in_water_um2_per_um3": {"400 to 700 nm": 21, "700 to 1350 nm": 0.54}, "mean_interband_ε2_from_800_to_2500_nm": 6.4}, "structure": {"cell": {"a": 7.762, "c": 3.702}, "sites": [["Cu", "2a", 0, 0, 0], ["Cu", "8h", 0.3343, 0.3343, 0], ["Zn", "8i", 0.3239, 0, 0]], "relaxed_in": "r²SCAN", "starting_structure": "a calculated one from the Alexandria database"}, "ground_state": {"method": "r²SCAN", "program": "dft", "energy_above_hull_meV_per_atom": 22, "magnetic_order": "none"}, "notes_on_the_results": {"notes": ["The free electrons' plasma energy is 9.44 eV (9.4 across c and 9.5 along c). With the transitions between bands, the lowest plasmon lies at 11.80 eV, where the mean ε₁ rises through zero and ε₂, with the free electrons' part, is 1.4.", "Up to 8 eV, the mean ε₂ of the transitions between bands has a local peak of 12 at 2.8 eV. It is already over 1 at 0.3 eV, the lowest energy that is looked at, so no onset is given. A clear window, in which it stays under 1 just above the plasmon, is looked for only where the plasmon lies under 5 eV.", "Between 0.5 and 5 eV, a small sphere of it in water absorbs with its most prominent peak at 2.15 eV, where its cross-section for each volume is 29 μm² per μm³ and ε is −6.2 + 6.1i for the polarisation that absorbs most. By 5 eV that cross-section has risen further, to 99. The sphere's plasmon needs ε₁ near −3.5 and a small ε₂."]}, "run_times": {"this_property": ["r²SCAN single point with independent-particle optics (9 atoms, 648 k-points, 111 bands, k·p interpolation between the k-points): 97 s on 4 vCPUs (AMD EPYC)."]}}